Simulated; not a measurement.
{"material": "amorphous B₀.₇Sc₀.₃O₁.₅ on AlGaAs₂", "family": "amorphous insulators on silicon, germanium and other cubic channels", "design": {"channel": "AlGaAs2", "host": "B", "guest": "Sc", "share": 0.3, "nitrogen": 0}, "what": "one periodic stack of amorphous B₀.₇Sc₀.₃O₁.₅ and AlGaAs₂(001), with two interfaces", "formula": "Al24Ga24Sc18As40B42O102", "method": "A stack is periodic, with two abrupt interfaces on AlGaAs₂(001), and has no native oxide, interlayer, hydrogen or fixed charge. Both of the channel's faces end in Al and Ga. The insulator has just enough extra anions to take the electrons of the faces' cut bonds. The channel is an unstrained, ordered cell of eight atoms, and not a random alloy. The insulator was melted and quenched between the faces by the learned potential PET-MAD, with every mass set to 25 u, under restraints that keep the channel whole, its back bonds free of anions, the anions apart and the film unpolarised. Then r²SCAN relaxed it for up to about eight steps at one k-point, with the channel's inner planes held, and lined up the two sides by the potentials at their atoms. The insulator's edges are medians over 6 cells of the glass alone, which PET-MAD quenched and r²SCAN relaxed. They are from PBE0 with 1/ε∞ of exact exchange, in one snapshot of PET-MAD's zero-point and 300 K vibrations. The channel's edges are HSE06's at r²SCAN's lattice, with the valence edge raised as spin–orbit coupling raises r²SCAN's. The code is our DFT code, but for the channel's lattice and spin–orbit shift and the glass's ε∞, which are VASP's.", "check_against_measurements": {"summary": "This method failed its check, against internal photoemission from one group on 12 channels and photoemission from seven groups on silicon. Between channels, a change in the insulator's conduction edge over the channel's valence edge was 0.68 eV off (root mean square), where 0.5 was allowed and predicting no change gives 0.70. A change of insulator was 0.69 eV off for electrons, against 0.64, and 0.87 for holes, against 0.92. Without silica, both were about twice as far off as predicting no change. Against internal photoemission, the conduction edges of insulators other than silica lay 0.5 eV too low on silicon, on average, and 0.5 eV too high on germanium. Barriers for holes were 0.7 eV too high on average, and Al₂O₃'s and HfO₂'s on silicon 0.9 to 2.3 eV too high. Nine of the alloy channels weren't compared, SiGe among them. The channel's gap, which the barrier for electrons subtracts, is unchecked, as are the density, the permittivity and the bonds.", "properties": {}}, "caveats": ["The potential feels no long-range field, and it sets where the ions near the interface end up, and so the interface's dipole. Melting eight pairs again in r²SCAN moved their mean barriers by up to 0.7 eV, and the standard errors leave that out.", "A stack has a gap if r²SCAN gives it over 0.3 eV at its one k-point. The others are averaged in, and the mean is unsound if they are the majority.", "By our own rule, a cell is partly crystallised if its cations' strongest Bragg peak is over half a perfect crystal's. Glassy ones have 0.15 to 0.4 of it, and some lie between.", "The hybrid's gaps of these glasses can miss those of real films by about 2 eV either way. Silica's is 9.9 eV against a measured 8.9 (Afanas'ev and Stesmans, 2000)."], "this_stack": {"electron_barrier_ev": 2.127, "hole_barrier_ev": 4.372, "r2scan_gap_at_one_k_point_ev": 2.0}, "mean_of_all_stacks": {"electron_barrier_ev": 2.104, "hole_barrier_ev": 4.394, "percent_with_a_gap": 100.0}, "partly_crystallised": false, "strongest_bragg_peak_of_the_cations": 0.119, "mean_atom_of_the_channel_faces": {"bonds_to_insulator_anions": 2.0, "bonds_to_insulator_cations": 0.062, "bonds_along_the_face": 0.0, "share_with_under_four_bonds": 0.125}, "largest_force_left_ev_angstrom": 0.238, "quench_ps": 13.8, "structure_from_learned_potential": {"lattice_angstrom": [[11.347, 0.0, 0.0], [0.0, 11.347, 0.0], [0.0, 0.0, 32.409]], "sites_fractional": [["Al", 0.0009, 0.0088, 0.4327], ["Ga", 0.2934, 0.2661, 0.433], ["Al", 0.0668, 0.5381, 0.4274], ["Ga", 0.2737, 0.7471, 0.4269], ["Al", 0.4704, 0.9479, 0.4433], ["Ga", 0.742, 0.2393, 0.4405], ["Al", 0.4746, 0.5011, 0.4559], ["Ga", 0.7414, 0.7341, 0.441], ["As", 0.1357, 0.3653, 0.3935], ["As", 0.391, 0.1102, 0.3957], ["As", 0.1264, 0.8717, 0.3928], ["As", 0.3935, 0.6095, 0.3909], ["As", 0.6221, 0.3826, 0.3998], ["As", 0.8669, 0.1252, 0.3919], ["As", 0.626, 0.8678, 0.3967], ["As", 0.8847, 0.6201, 0.3965], ["Al", 0.9961, 0.2487, 0.3502], ["Ga", 0.2522, 0.0019, 0.3507], ["Al", 0.9996, 0.7496, 0.3499], ["Ga", 0.2541, 0.5012, 0.3487], ["Al", 0.5099, 0.2522, 0.353], ["Ga", 0.7449, 0.997, 0.3506], ["Al", 0.5041, 0.7484, 0.3497], ["Ga", 0.7483, 0.4913, 0.3526], ["As", 0.1246, 0.125, 0.3064], ["As", 0.3754, 0.375, 0.3064], ["As", 0.1246, 0.625, 0.3064], ["As", 0.3754, 0.875, 0.3064], ["As", 0.6246, 0.125, 0.3064], ["As", 0.8754, 0.375, 0.3064], ["As", 0.6246, 0.625, 0.3064], ["As", 0.8754, 0.875, 0.3064], ["Al", 0.0, 0.0, 0.2626], ["Ga", 0.25, 0.25, 0.2626], ["Al", 0.0, 0.5, 0.2626], ["Ga", 0.25, 0.75, 0.2626], ["Al", 0.5, 0.0, 0.2626], ["Ga", 0.75, 0.25, 0.2626], ["Al", 0.5, 0.5, 0.2626], ["Ga", 0.75, 0.75, 0.2626], ["As", 0.1246, 0.375, 0.2188], ["As", 0.3754, 0.125, 0.2188], ["As", 0.1246, 0.875, 0.2188], ["As", 0.3754, 0.625, 0.2188], ["As", 0.6246, 0.375, 0.2188], ["As", 0.8754, 0.125, 0.2188], ["As", 0.6246, 0.875, 0.2188], ["As", 0.8754, 0.625, 0.2188], ["Al", 0.0, 0.25, 0.1751], ["Ga", 0.25, 0.0, 0.1751], ["Al", 0.0, 0.75, 0.1751], ["Ga", 0.25, 0.5, 0.1751], ["Al", 0.5, 0.25, 0.1751], ["Ga", 0.75, 0.0, 0.1751], ["Al", 0.5, 0.75, 0.1751], ["Ga", 0.75, 0.5, 0.1751], ["As", 0.1246, 0.125, 0.1313], ["As", 0.3754, 0.375, 0.1313], ["As", 0.1246, 0.625, 0.1313], ["As", 0.3754, 0.875, 0.1313], ["As", 0.6246, 0.125, 0.1313], ["As", 0.8754, 0.375, 0.1313], ["As", 0.6246, 0.625, 0.1313], ["As", 0.8754, 0.875, 0.1313], ["Al", 0.9975, 0.9996, 0.0853], ["Ga", 0.2531, 0.2489, 0.0876], ["Al", 0.9958, 0.5023, 0.0872], ["Ga", 0.2512, 0.7522, 0.0848], ["Al", 0.4961, 0.9997, 0.0871], ["Ga", 0.7489, 0.253, 0.0855], ["Al", 0.4989, 0.4962, 0.0865], ["Ga", 0.7565, 0.7496, 0.0881], ["As", 0.121, 0.3716, 0.0469], ["As", 0.3686, 0.1205, 0.0424], ["As", 0.1204, 0.8735, 0.0406], ["As", 0.3803, 0.6221, 0.0416], ["As", 0.6163, 0.3716, 0.0395], ["As", 0.8768, 0.1333, 0.0407], ["As", 0.623, 0.8678, 0.0474], ["As", 0.8796, 0.6325, 0.0409], ["Al", 0.0279, 0.2418, 0.9954], ["Ga", 0.2187, 0.0227, 0.9962], ["Al", 0.0228, 0.7355, 0.9915], ["Ga", 0.2274, 0.5113, 0.005], ["Al", 0.4941, 0.2305, 0.9951], ["Ga", 0.7312, 0.0087, 0.0066], ["Al", 0.526, 0.7319, 0.9983], ["Ga", 0.7228, 0.5322, 0.0035], ["B", 0.936, 0.5738, 0.8703], ["B", 0.0356, 0.9174, 0.6279], ["B", 0.2337, 0.387, 0.7871], ["Sc", 0.4358, 0.2463, 0.6037], ["B", 0.3247, 0.3482, 0.9346], ["O", 0.9243, 0.4314, 0.6085], ["O", 0.36, 0.6505, 0.5847], ["O", 0.6194, 0.4459, 0.8837], ["O", 0.7952, 0.4814, 0.9532], ["B", 0.4617, 0.9854, 0.6476], ["O", 0.3246, 0.3593, 0.6305], ["O", 0.2779, 0.9486, 0.949], ["O", 0.2007, 0.4311, 0.6825], ["Sc", 0.6488, 0.3009, 0.5267], ["B", 0.7431, 0.2342, 0.9163], ["O", 0.2462, 0.4293, 0.9527], ["O", 0.5952, 0.4612, 0.4939], ["O", 0.7907, 0.3078, 0.5687], ["B", 0.3316, 0.6721, 0.6251], ["B", 0.9969, 0.9816, 0.8792], ["O", 0.3962, 0.0739, 0.8295], ["O", 0.3844, 0.1513, 0.7101], ["B", 0.2541, 0.5846, 0.4951], ["O", 0.0957, 0.1006, 0.5218], ["O", 0.891, 0.9582, 0.8987], ["B", 0.2846, 0.0384, 0.8351], ["O", 0.4014, 0.8188, 0.9091], ["B", 0.0275, 0.379, 0.5961], ["O", 0.3579, 0.6598, 0.766], ["B", 0.5847, 0.0976, 0.4994], ["O", 0.349, 0.9812, 0.6677], ["Sc", 0.5333, 0.9647, 0.5706], ["B", 0.407, 0.728, 0.7916], ["O", 0.8378, 0.7512, 0.486], ["Sc", 0.6847, 0.5869, 0.9092], ["O", 0.6495, 0.6791, 0.6055], ["O", 0.1996, 0.0502, 0.7097], ["O", 0.3694, 0.8405, 0.4612], ["O", 0.7769, 0.0978, 0.8002], ["O", 0.6579, 0.9291, 0.8529], ["B", 0.1049, 0.152, 0.8495], ["Sc", 0.3011, 0.5896, 0.7107], ["B", 0.6249, 0.6962, 0.5627], ["B", 0.5895, 0.0813, 0.9353], ["O", 0.1829, 0.0937, 0.8243], ["O", 0.2776, 0.9281, 0.8546], ["B", 0.3143, 0.0619, 0.6961], ["O", 0.0988, 0.1157, 0.4484], ["B", 0.7052, 0.2115, 0.648], ["O", 0.6025, 0.1896, 0.4724], ["O", 0.508, 0.0209, 0.9158], ["Sc", 0.8571, 0.0312, 0.6916], ["O", 0.8632, 0.0473, 0.5653], ["Sc", 0.5557, 0.1548, 0.7107], ["O", 0.5384, 0.3454, 0.7581], ["B", 0.6835, 0.8037, 0.8513], ["O", 0.3774, 0.6033, 0.4881], ["Sc", 0.7959, 0.6119, 0.7985], ["O", 0.6243, 0.6359, 0.9726], ["B", 0.8309, 0.9829, 0.5978], ["O", 0.0005, 0.0926, 0.862], ["Sc", 0.3282, 0.333, 0.5243], ["B", 0.9248, 0.8322, 0.4854], ["O", 0.99, 0.5465, 0.8307], ["O", 0.0373, 0.6614, 0.5545], ["O", 0.2099, 0.7117, 0.6262], ["O", 0.4397, 0.8441, 0.9796], ["B", 0.1473, 0.7488, 0.6622], ["O", 0.3846, 0.3734, 0.4628], ["O", 0.4137, 0.2976, 0.9565], ["O", 0.8179, 0.5809, 0.8659], ["O", 0.91, 0.9377, 0.4665], ["O", 0.0763, 0.8954, 0.8748], ["O", 0.2758, 0.3884, 0.7466], ["O", 0.3839, 0.6366, 0.6603], ["Sc", 0.1849, 0.5898, 0.5743], ["B", 0.3739, 0.8797, 0.9481], ["O", 0.5925, 0.1138, 0.9767], ["Sc", 0.1683, 0.5663, 0.9183], ["Sc", 0.2233, 0.0445, 0.5645], ["O", 0.7782, 0.9381, 0.9586], ["O", 0.6372, 0.7392, 0.8826], ["B", 0.8504, 0.3741, 0.9563], ["O", 0.1338, 0.439, 0.612], ["B", 0.2258, 0.3405, 0.8618], ["O", 0.6849, 0.1266, 0.9114], ["O", 0.5548, 0.532, 0.7246], ["O", 0.06, 0.83, 0.6566], ["O", 0.9572, 0.8231, 0.9529], ["O", 0.7831, 0.864, 0.6999], ["O", 0.7181, 0.9396, 0.6042], ["B", 0.6169, 0.5926, 0.6959], ["O", 0.65, 0.5363, 0.6606], ["O", 0.5561, 0.7861, 0.5492], ["Sc", 0.6423, 0.8524, 0.6532], ["O", 0.6017, 0.2542, 0.6522], ["O", 0.49, 0.8755, 0.6254], ["O", 0.6784, 0.4926, 0.7825], ["O", 0.7255, 0.483, 0.5974], ["O", 0.1167, 0.1333, 0.9766], ["B", 0.2221, 0.4024, 0.6405], ["O", 0.6047, 0.1195, 0.5404], ["O", 0.1785, 0.6021, 0.4572], ["O", 0.6189, 0.6414, 0.4637], ["O", 0.7632, 0.288, 0.8789], ["B", 0.1427, 0.1414, 0.486], ["O", 0.6488, 0.7119, 0.6991], ["O", 0.1381, 0.252, 0.7144], ["O", 0.1131, 0.9674, 0.6026], ["O", 0.9144, 0.9534, 0.6301], ["O", 0.2168, 0.7487, 0.8839], ["B", 0.0938, 0.4857, 0.8292], ["O", 0.1733, 0.6948, 0.698], ["Sc", 0.4725, 0.2356, 0.8027], ["O", 0.2268, 0.4885, 0.5223], ["O", 0.5788, 0.1158, 0.7729], ["O", 0.2124, 0.7036, 0.5201], ["B", 0.2046, 0.3479, 0.7146], ["O", 0.9633, 0.3528, 0.965], ["O", 0.1239, 0.2612, 0.8623], ["B", 0.6338, 0.5751, 0.4987], ["B", 0.1893, 0.8614, 0.8718], ["B", 0.3291, 0.7221, 0.9012], ["B", 0.1121, 0.1303, 0.7129], ["Sc", 0.4792, 0.9282, 0.8643], ["B", 0.6493, 0.3427, 0.8673], ["B", 0.0863, 0.7255, 0.5246], ["O", 0.5398, 0.9912, 0.4887], ["Sc", 0.7695, 0.0639, 0.8572], ["O", 0.3084, 0.3219, 0.8934], ["O", 0.5812, 0.2705, 0.8447], ["B", 0.6782, 0.5672, 0.6214], ["O", 0.3443, 0.6136, 0.913], ["O", 0.3565, 0.9315, 0.5484], ["O", 0.4654, 0.0763, 0.6144], ["O", 0.037, 0.2919, 0.5697], ["O", 0.7771, 0.2729, 0.953], ["O", 0.167, 0.4617, 0.8624], ["B", 0.8765, 0.9011, 0.9399], ["O", 0.8203, 0.6864, 0.7426], ["O", 0.0017, 0.5913, 0.9032], ["O", 0.4881, 0.3324, 0.5534], ["O", 0.5626, 0.0031, 0.6772], ["O", 0.8045, 0.1635, 0.6483], ["Sc", 0.9202, 0.1892, 0.5388], ["O", 0.2402, 0.2153, 0.4855], ["O", 0.2913, 0.3335, 0.8187], ["O", 0.7436, 0.7647, 0.8186], ["O", 0.9995, 0.0959, 0.7121], ["Sc", 0.3854, 0.7728, 0.526], ["B", 0.5935, 0.4528, 0.7567], ["B", 0.701, 0.1082, 0.7685], ["O", 0.2995, 0.2021, 0.5669], ["O", 0.6693, 0.6145, 0.5363], ["B", 0.8153, 0.4045, 0.5919], ["O", 0.0391, 0.8081, 0.4997], ["O", 0.1299, 0.4472, 0.7912], ["O", 0.8143, 0.2563, 0.4916], ["B", 0.7612, 0.7552, 0.7172], ["O", 0.4524, 0.7965, 0.8173], ["O", 0.7358, 0.1145, 0.7277], ["O", 0.1296, 0.6278, 0.977]]}, "structure_after_r2scan": {"lattice_angstrom": [[11.347, 0.0, 0.0], [0.0, 11.347, 0.0], [0.0, 0.0, 32.409]], "sites_fractional": [["Al", 0.9971, 0.01, 0.4336], ["Ga", 0.294, 0.2701, 0.4347], ["Al", 0.0634, 0.5355, 0.4297], ["Ga", 0.277, 0.754, 0.4267], ["Al", 0.4725, 0.9509, 0.4435], ["Ga", 0.7492, 0.2456, 0.4418], ["Al", 0.4819, 0.5003, 0.455], ["Ga", 0.7357, 0.7327, 0.4412], ["As", 0.136, 0.3664, 0.3944], ["As", 0.3892, 0.113, 0.397], ["As", 0.1246, 0.8725, 0.3943], ["As", 0.3905, 0.6098, 0.3917], ["As", 0.6239, 0.3836, 0.4007], ["As", 0.8669, 0.1288, 0.3923], ["As", 0.6242, 0.8672, 0.3967], ["As", 0.884, 0.6208, 0.3981], ["Al", 0.9976, 0.2496, 0.3501], ["Ga", 0.2521, 0.0026, 0.3511], ["Al", 0.9994, 0.749, 0.3503], ["Ga", 0.2527, 0.501, 0.3486], ["Al", 0.5098, 0.252, 0.3532], ["Ga", 0.7454, 0.9978, 0.3507], ["Al", 0.5027, 0.748, 0.3496], ["Ga", 0.7486, 0.4934, 0.3524], ["As", 0.1246, 0.125, 0.3064], ["As", 0.3754, 0.375, 0.3064], ["As", 0.1246, 0.625, 0.3064], ["As", 0.3754, 0.875, 0.3064], ["As", 0.6246, 0.125, 0.3064], ["As", 0.8754, 0.375, 0.3064], ["As", 0.6246, 0.625, 0.3064], ["As", 0.8754, 0.875, 0.3064], ["Al", 0.0, 0.0, 0.2626], ["Ga", 0.25, 0.25, 0.2626], ["Al", 0.0, 0.5, 0.2626], ["Ga", 0.25, 0.75, 0.2626], ["Al", 0.5, 0.0, 0.2626], ["Ga", 0.75, 0.25, 0.2626], ["Al", 0.5, 0.5, 0.2626], ["Ga", 0.75, 0.75, 0.2626], ["As", 0.1246, 0.375, 0.2188], ["As", 0.3754, 0.125, 0.2188], ["As", 0.1246, 0.875, 0.2188], ["As", 0.3754, 0.625, 0.2188], ["As", 0.6246, 0.375, 0.2188], ["As", 0.8754, 0.125, 0.2188], ["As", 0.6246, 0.875, 0.2188], ["As", 0.8754, 0.625, 0.2188], ["Al", 0.0, 0.25, 0.1751], ["Ga", 0.25, 0.0, 0.1751], ["Al", 0.0, 0.75, 0.1751], ["Ga", 0.25, 0.5, 0.1751], ["Al", 0.5, 0.25, 0.1751], ["Ga", 0.75, 0.0, 0.1751], ["Al", 0.5, 0.75, 0.1751], ["Ga", 0.75, 0.5, 0.1751], ["As", 0.1246, 0.125, 0.1313], ["As", 0.3754, 0.375, 0.1313], ["As", 0.1246, 0.625, 0.1313], ["As", 0.3754, 0.875, 0.1313], ["As", 0.6246, 0.125, 0.1313], ["As", 0.8754, 0.375, 0.1313], ["As", 0.6246, 0.625, 0.1313], ["As", 0.8754, 0.875, 0.1313], ["Al", 0.9949, 0.0024, 0.0857], ["Ga", 0.2497, 0.252, 0.0884], ["Al", 0.9928, 0.5053, 0.087], ["Ga", 0.249, 0.7548, 0.0854], ["Al", 0.4929, 0.0025, 0.0872], ["Ga", 0.7468, 0.2558, 0.086], ["Al", 0.4962, 0.4997, 0.0866], ["Ga", 0.7538, 0.7518, 0.0884], ["As", 0.1197, 0.3761, 0.0472], ["As", 0.3634, 0.1244, 0.0431], ["As", 0.1179, 0.877, 0.0413], ["As", 0.3784, 0.6278, 0.0414], ["As", 0.6149, 0.3768, 0.0397], ["As", 0.8754, 0.1379, 0.041], ["As", 0.6201, 0.8706, 0.0477], ["As", 0.8765, 0.637, 0.0402], ["Al", 0.0247, 0.2487, 0.9961], ["Ga", 0.213, 0.0284, 0.9976], ["Al", 0.0172, 0.7448, 0.9915], ["Ga", 0.223, 0.5193, 0.0058], ["Al", 0.4867, 0.2403, 0.9976], ["Ga", 0.7279, 0.0139, 0.0084], ["Al", 0.5236, 0.7378, 0.9977], ["Ga", 0.7187, 0.538, 0.0028], ["B", 0.935, 0.588, 0.8691], ["B", 0.0368, 0.9233, 0.6289], ["B", 0.2197, 0.3772, 0.7871], ["Sc", 0.426, 0.2511, 0.6083], ["B", 0.3214, 0.3584, 0.9356], ["O", 0.9136, 0.4455, 0.6124], ["O", 0.3632, 0.6632, 0.5821], ["O", 0.6225, 0.4471, 0.8813], ["O", 0.7925, 0.4894, 0.9518], ["B", 0.456, 0.9864, 0.6408], ["O", 0.3205, 0.3972, 0.62], ["O", 0.27, 0.9517, 0.9507], ["O", 0.2318, 0.4443, 0.6842], ["Sc", 0.6504, 0.3016, 0.5279], ["B", 0.743, 0.2377, 0.9212], ["O", 0.2428, 0.4395, 0.9531], ["O", 0.594, 0.4579, 0.4965], ["O", 0.7877, 0.3163, 0.5716], ["B", 0.3386, 0.6883, 0.6223], ["B", 0.9809, 0.0, 0.8795], ["O", 0.3829, 0.1002, 0.8287], ["O", 0.3708, 0.1805, 0.6834], ["B", 0.2618, 0.5591, 0.4907], ["O", 0.0907, 0.1139, 0.5245], ["O", 0.8807, 0.9775, 0.9015], ["B", 0.2708, 0.065, 0.8348], ["O", 0.3932, 0.8331, 0.9077], ["B", 0.0206, 0.3974, 0.6013], ["O", 0.3552, 0.6832, 0.7666], ["B", 0.5943, 0.1005, 0.4983], ["O", 0.3363, 0.9882, 0.6561], ["Sc", 0.535, 0.9702, 0.5651], ["B", 0.3977, 0.7537, 0.7927], ["O", 0.824, 0.7559, 0.4877], ["Sc", 0.6823, 0.5967, 0.9078], ["O", 0.6446, 0.6864, 0.6055], ["O", 0.1906, 0.0729, 0.6965], ["O", 0.3707, 0.8445, 0.4618], ["O", 0.7496, 0.1244, 0.7953], ["O", 0.6386, 0.9524, 0.8557], ["B", 0.0913, 0.1672, 0.8499], ["Sc", 0.3244, 0.6108, 0.7088], ["B", 0.6215, 0.7008, 0.5618], ["B", 0.5794, 0.094, 0.9387], ["O", 0.1671, 0.1132, 0.8221], ["O", 0.2647, 0.961, 0.8582], ["B", 0.2996, 0.0824, 0.6784], ["O", 0.0967, 0.1137, 0.4509], ["B", 0.7055, 0.222, 0.6461], ["O", 0.6094, 0.1933, 0.4718], ["O", 0.4931, 0.0438, 0.9178], ["Sc", 0.8505, 0.0419, 0.6901], ["O", 0.867, 0.0575, 0.5675], ["Sc", 0.5379, 0.1498, 0.7014], ["O", 0.4953, 0.4164, 0.778], ["B", 0.6779, 0.8306, 0.8537], ["O", 0.3754, 0.602, 0.4875], ["Sc", 0.7888, 0.6511, 0.7999], ["O", 0.6202, 0.6403, 0.9712], ["B", 0.8337, 0.9905, 0.5989], ["O", 0.9856, 0.1099, 0.8611], ["Sc", 0.3292, 0.3313, 0.5279], ["B", 0.9094, 0.8391, 0.4869], ["O", 0.9917, 0.5621, 0.8301], ["O", 0.028, 0.6621, 0.5552], ["O", 0.2156, 0.7223, 0.6252], ["O", 0.4386, 0.8493, 0.9782], ["B", 0.156, 0.7591, 0.6618], ["O", 0.3841, 0.3773, 0.4655], ["O", 0.4097, 0.308, 0.9579], ["O", 0.8166, 0.5984, 0.864], ["O", 0.8965, 0.9392, 0.4643], ["O", 0.0631, 0.915, 0.8749], ["O", 0.2567, 0.3469, 0.7484], ["O", 0.398, 0.6609, 0.6573], ["Sc", 0.1823, 0.6044, 0.5728], ["B", 0.3675, 0.8861, 0.9484], ["O", 0.5846, 0.1219, 0.9801], ["Sc", 0.1613, 0.5742, 0.9193], ["Sc", 0.2211, 0.0451, 0.5639], ["O", 0.7694, 0.9414, 0.9604], ["O", 0.64, 0.7537, 0.8829], ["B", 0.8493, 0.3836, 0.9572], ["O", 0.1202, 0.462, 0.6192], ["B", 0.2199, 0.3498, 0.8633], ["O", 0.6781, 0.1359, 0.9158], ["O", 0.5264, 0.5554, 0.724], ["O", 0.0644, 0.8366, 0.6574], ["O", 0.9523, 0.8349, 0.9533], ["O", 0.7731, 0.8788, 0.6973], ["O", 0.7223, 0.9447, 0.6052], ["B", 0.602, 0.6099, 0.6966], ["O", 0.6362, 0.5497, 0.6625], ["O", 0.5564, 0.7903, 0.5468], ["Sc", 0.6364, 0.8527, 0.6496], ["O", 0.6016, 0.2616, 0.6519], ["O", 0.4873, 0.8785, 0.6199], ["O", 0.6523, 0.558, 0.7837], ["O", 0.7136, 0.4865, 0.601], ["O", 0.1134, 0.1399, 0.9775], ["B", 0.2246, 0.4275, 0.6395], ["O", 0.62, 0.1198, 0.5391], ["O", 0.1759, 0.5918, 0.4611], ["O", 0.6136, 0.6343, 0.4643], ["O", 0.7689, 0.2897, 0.8831], ["B", 0.139, 0.1471, 0.4877], ["O", 0.6434, 0.7243, 0.7011], ["O", 0.1222, 0.2717, 0.6974], ["O", 0.1114, 0.9719, 0.6025], ["O", 0.9165, 0.9612, 0.632], ["O", 0.2076, 0.7715, 0.8803], ["B", 0.0917, 0.4955, 0.8285], ["O", 0.1891, 0.7089, 0.6975], ["Sc", 0.4628, 0.2685, 0.8075], ["O", 0.2307, 0.49, 0.5244], ["O", 0.5583, 0.1699, 0.7647], ["O", 0.1986, 0.7419, 0.5286], ["B", 0.2027, 0.35, 0.7103], ["O", 0.962, 0.3629, 0.9659], ["O", 0.1181, 0.2706, 0.8668], ["B", 0.6312, 0.5725, 0.5002], ["B", 0.177, 0.8858, 0.8719], ["B", 0.3166, 0.7405, 0.8983], ["B", 0.1009, 0.1504, 0.7027], ["Sc", 0.4606, 0.9558, 0.8662], ["B", 0.6562, 0.3417, 0.869], ["B", 0.0745, 0.7438, 0.5294], ["O", 0.5436, 0.9953, 0.4888], ["Sc", 0.7333, 0.1041, 0.8535], ["O", 0.3068, 0.3338, 0.894], ["O", 0.5979, 0.2554, 0.8468], ["B", 0.6677, 0.5751, 0.6229], ["O", 0.33, 0.6312, 0.9101], ["O", 0.3598, 0.9419, 0.5467], ["O", 0.4795, 0.0818, 0.6112], ["O", 0.0351, 0.3099, 0.5751], ["O", 0.7752, 0.2815, 0.957], ["O", 0.1621, 0.4708, 0.8622], ["B", 0.8692, 0.9124, 0.9406], ["O", 0.8211, 0.7141, 0.7432], ["O", 0.9961, 0.6018, 0.9032], ["O", 0.4884, 0.3216, 0.5564], ["O", 0.5446, 0.994, 0.6763], ["O", 0.8043, 0.1734, 0.6463], ["Sc", 0.923, 0.2029, 0.5423], ["O", 0.2379, 0.2192, 0.4874], ["O", 0.2805, 0.3368, 0.8208], ["O", 0.747, 0.8045, 0.8211], ["O", 0.9919, 0.1113, 0.7106], ["Sc", 0.3745, 0.7774, 0.5259], ["B", 0.5601, 0.508, 0.7647], ["B", 0.6792, 0.1391, 0.7625], ["O", 0.2943, 0.202, 0.5711], ["O", 0.6661, 0.6142, 0.5376], ["B", 0.8079, 0.414, 0.5947], ["O", 0.0186, 0.825, 0.5058], ["O", 0.1231, 0.4488, 0.7908], ["O", 0.8195, 0.2652, 0.4939], ["B", 0.7561, 0.7731, 0.7168], ["O", 0.4377, 0.8243, 0.8188], ["O", 0.716, 0.124, 0.7224], ["O", 0.1249, 0.6361, 0.9777]]}, "definitions": "The barrier for holes is the channel's valence edge less the insulator's, and that for electrons is the insulator's conduction edge less the channel's. By our own rule, the glass's valence edge passes over one filled level for every 20 anions, which in oxides usually puts it 0.2 to 0.7 eV under the highest, and with nitrogen can put it further. Its conduction edge passes over up to as many empty levels that are spread over fewer than ten atoms.", "run_times": ["r²SCAN and HSE06 on the channel's crystal in our DFT code (8 atoms): 41 s on 16 vCPUs (AMD EPYC).", "melt, quench and vibrations of the glass with PET-MAD, 6 runs (125 atoms): 2,438 to 2,941 s each on 4 vCPUs (AMD EPYC).", "r²SCAN relaxation of the glass in our DFT code, 6 runs (125 atoms): 363 to 1,267 s each on 16 vCPUs (AMD EPYC, Intel Xeon).", "levels of the glass in our DFT code, once with HSE06 and twice with dielectric-dependent PBE0, 6 runs (125 atoms): 294 to 540 s each on 16 vCPUs (AMD EPYC).", "melt and quench of the insulator on the channel with PET-MAD, 10 runs (250 atoms): 692 to 1,489 s each on 16 vCPUs (AMD EPYC, Intel Xeon).", "r²SCAN relaxation of the stack in our DFT code, 10 runs (250 atoms): 233 to 626 s each on 16 vCPUs (AMD EPYC, Intel Xeon)."]}